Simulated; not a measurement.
{"formula": "ThRhGa", "space_group": "P-62m", "property": "dilute substitutional solute", "of": {"solute": "Mo"}, "method": {"name": "r²SCAN supercell, relaxed in a fixed cell and corrected for its strain", "program": "dft", "known_error": "In pure non-magnetic metals, plain r²SCAN missed 22 measured heats of solution by 0.13 eV on average and up to 0.5, 32 changes of volume by 0.6 Å³ and up to 3.8, with transition metals' the worst, and 18 bindings with a vacancy by 0.07 eV and up to 0.2, and all three heats at saturation were 0.3 to 0.7 eV too high; no compound was checked."}, "notes": ["One atom of Mo took the place of one of Rh or Ga or Th in a supercell of 54 atoms that repeats every 10.9 Å, and the atoms were relaxed in the fixed cell. Each of four unlike sites was calculated.", "An element's sites are numbered in the order in which the structure lists them.", "The values leave out spin–orbit coupling."], "structure": {"cell": {"a": 7.183, "c": 4.092}, "sites": [["Th", "3f", 0.4154, 0, 0], ["Rh", "1a", 0, 0, 0], ["Rh", "2d", "1/3", "2/3", 0.5], ["Ga", "3g", 0.7664, 0, 0.5]], "relaxed_in": "r²SCAN", "starting_structure": "a calculated one from the Materials Project"}, "values": {"replaces": "Rh", "site": ["Rh", "1a", 0, 0, 0], "heat_of_solution_from_its_element_eV": 0.95, "chemical_potential_of_the_replaced_atom_for_that_heat_from_its_element_eV": -1.51, "heat_of_solution_at_saturation_eV": 0.95, "change_of_volume_Å3_per_solute_atom": 3.6}, "ground_state": {"method": "r²SCAN", "program": "dft", "energy_above_hull_meV_per_atom": 0, "magnetic_order": "none"}, "notes_on_the_results": {"notes": ["Its heat of solution on Rh1 is 0.95 eV, counted from bcc Mo (space group Im-3m). That is for the growth of the host that favours the solute most, with a chemical potential, counted from the element at 0 K, of −1.51 eV for Rh, in equilibrium with solid ThGa₂ from the Materials Project and solid ThRh from the Materials Project. The heat would be 1.26 eV on Rh2, 1.67 eV on Ga and 2.16 eV on Th, in the growth that favours each. So those differences needn't be site preferences. The Mo prefers the site of Rh1 to that of Ga by 0.73 eV where the host is grown poorest in Rh or Ga, and the site of Rh1 to that of Ga by 0.50 eV where it is poorest in Th. None of the compounds of Mo that were calculated would form first in that growth, so the heat at saturation is the same. The higher the heat at saturation, the less dissolves.", "With the Mo on Rh1, relaxing moves the nearest atoms: 6 Ga by between 0.13 Å inwards and 0.20 Å outwards; 3 Th by 0.07 Å outwards. The Mo ends 0.38 Å off the site, and as nearest neighbours has 6 Ga at 2.58 to 2.82 Å and 3 Th at 3.07 Å. By the cell's stress and the host's bulk modulus, each atom of Mo would swell the crystal by 3.6 Å³, or 18% of a mean atom's volume. The Mo has next to no moment.", "On Rh2 the Mo would change the volume by +1.6 Å³, has next to no moment, and has 3 Ga at 2.80 Å and 6 Th at 2.99 Å. On Ga it would change the volume by +4.6 Å³, has next to no moment, and has 4 Rh at 2.47 to 2.67 Å and 2 Ga at 2.86 Å. On Th it would change the volume by −14.0 Å³, has a moment of 1.37 μB, and has 5 Rh at 2.59 to 2.96 Å and 6 Ga at 2.99 to 3.46 Å.", "No site between the atoms was calculated. Each cell was relaxed again after the Mo had been pushed 0.3 Å off its place, so that no symmetry could hold it. That gained no more than 0.02 eV. A lower form may still have been missed. Zero-point motion and the entropy of vibrations are left out."]}, "run_times": {"this_property": ["Choice of a supercell: 2 s on 16 vCPUs (AMD EPYC).", "r²SCAN single point, 11 runs: from 33 s (9 atoms, 1,050 k-points) to 6.6 min (54 atoms, 175 k-points) on 16 vCPUs, summing to 32 min.", "r²SCAN relaxation in a fixed cell, 13 runs (54 atoms, 3×3×3 k-mesh): from 32 s (4 steps) to 23 min (spin-polarised, 7 steps) on 16 vCPUs, summing to 54 min.", "Together these used 23 vCPU-hours.", "Its runs, timed or not, include those on the perfect crystal, but not any shared ones behind its elements' energies and its competing phases."]}}